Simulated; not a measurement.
{"formula": "MnCr2Te4", "space_group": "Fd-3m", "property": "magnetic moments under pressure", "method": {"name": "r²SCAN+rVV10, from cells of slightly less and more volume with the shape and atoms relaxed, at 0 K", "program": "dft", "known_error": "In our tests of r²SCAN on three strongly magnetic metals, the net moment's fall with pressure was within 12% of the measured one in two of them, but three times too small in YFe₂, and in 29 crystals whose d ln m/d ln V was 1 or more, another meta-GGA found no magnetic order in half, and typically differed by a factor of two in the rest."}, "notes": ["The values leave out spin–orbit coupling.", "The remaining notes are on the crystal's structure and ground state.", "r²SCAN+rVV10 can give a metal moments that are too large, or that the real one lacks, and can choose the wrong order."], "caution": "The crystal's structure or ground state is in some doubt; see the notes after the results.", "structure": {"origin_choice": 2, "cell": {"a": 11.465}, "sites": [["Mn", "8a", 0.125, 0.125, 0.125], ["Cr", "16d", 0.5, 0.5, 0.5], ["Te", "32e", 0.2602, 0.2602, 0.2602]], "relaxed_in": "r²SCAN+rVV10", "starting_structure": "a guess, made by putting other elements into another crystal's structure, and relaxing or resizing it with learned potentials"}, "values": {"log_moment_slope_with_log_volume": 0.36, "hydrostatic_bulk_modulus_GPa": 58.2}, "ground_state": {"method": "r²SCAN+rVV10", "program": "dft", "energy_above_hull_meV_per_atom": 0, "magnetic_order": "ferromagnetic"}, "notes_on_the_results": {"notes": ["With 2% less and more volume (steps of 0.02 in ln V), and the shape and atoms relaxed, in the same magnetic order, the pressure changes by +1.22 and −1.11 GPa, which is a bulk modulus of 58.2 GPa.", "The integral of the spin density's size, which is 1.82 μB per atom, changes by −0.72% when squeezed and by +0.73% when stretched, so d ln m/d ln V is 0.36. The net moment doesn't change.", "The remaining notes are on the crystal's structure and ground state.", "The Mn ions lie on a symmetry axis and, by a rough count from the net moment, may have their d level partly filled, and no run started from a Jahn–Teller distortion that alternates from ion to ion. So r²SCAN+rVV10 could have missed a gap that needs such a distortion, or an order of the orbitals or charges.", "The ground state's bands, in r²SCAN+rVV10, touch or overlap only slightly, and that functional can close a real gap.", "Spin–orbit coupling takes the ground state's density of states at the Fermi level from 0.07 to 0.11 per eV per atom."]}, "run_times": {"this_property": ["r²SCAN+rVV10 relaxation in a fixed cell, 3 runs (14 atoms, 6×6×6 k-mesh, spin-polarised): from 12 s (1 step) to 26 s (3 steps) on 16 vCPUs, summing to 54 s."]}}